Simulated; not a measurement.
{"formula": "Rh2O3", "space_group": "Pbca", "property": "Bader charges", "method": {"name": "r²SCAN, with Bader's analysis of the density", "program": "our DFT code", "known_error": "In our tests on over 100 crystals, our DFT code's and VASP's mean charges of an element differed by 0.01 e in the median, and by about 0.3 e at most, in perchlorates, where our DFT code's match a calculation with all the electrons."}, "notes": ["A Bader charge is not an oxidation state: in a salt it's usually smaller, and in an alloy it also counts how the atoms share the space.", "Our own script averages the atoms' charges, and gives any maximum of the density on a bond between two like atoms of a non-metal or metalloid to those atoms."], "caution": "The crystal's structure or ground state is in some doubt; see the notes after the results.", "structure": {"cell": {"a": 5.159, "b": 5.452, "c": 14.738}, "sites": [["Rh", "8c", 0.0008, 0.1795, 0.0758], ["Rh", "8c", 0.0008, 0.25, 0.8217], ["O", "8c", 0.1431, 0.1108, 0.2028], ["O", "8c", 0.1509, 0.6589, 0.5522], ["O", "8c", 0.1993, 0.533, 0.8756]], "relaxed_in": "r²SCAN", "starting_structure": "a calculated one from the Materials Project"}, "values": {"mean_charges_e": {"Rh": 1.38, "O": -0.92}, "mean_basin_volumes_Å3": {"Rh": 11.8, "O": 9.4}}, "ground_state": {"method": "r²SCAN", "program": "our DFT code", "energy_above_hull_meV_per_atom": 0, "magnetic_order": "none"}, "notes_on_the_results": {"notes": ["The remaining notes are on the crystal's structure and ground state.", "In our tests on compounds of Rh, Ir, Pd, Pt or Au with oxygen or a halogen, so narrow a gap in r²SCAN was typically 45 to 65% narrower than HSE06's, which may itself be too wide."]}, "run_times": {"this_property": ["Our DFT code, r²SCAN single point with Bader charges (40 atoms, 100 k-points): 19 s on 16 vCPUs (AMD EPYC)."]}}